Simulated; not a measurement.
{"formula": "Si2Te3S", "space_group": "Cm", "property": "piezoelectric response", "method": {"name": "r²SCAN+rVV10, from the Berry phases and stresses of strained cells, the Born charges and the vibrations at Γ, at 0 K, with the response to a field in r²SCAN", "program": "dft", "known_error": "In our tests of r²SCAN on three crystals like wurtzite, d₃₃ was 2 to 20% from the measured one, and a soft crystal's coefficients, or those whose electrons' and atoms' parts largely cancel, can be much further off."}, "notes": ["The coefficients are the independent ones of one domain, in Voigt's notation, with x along a and y in the plane of a and b. e is for a held strain, and d for a free crystal.", "The values leave out spin–orbit coupling.", "The remaining notes are on the crystal's structure and ground state.", "Without spin–orbit coupling, a narrow gap in r²SCAN+rVV10 of a compound of Sb, Te, Hg or Tl can be too wide as well as too narrow."], "structure": {"cell": {"a": 11.691, "b": 6.172, "c": 6.511, "beta": 122.79}, "sites": [["Si", "4b", 0, 0.2403, 0], ["Te", "2a", 0.1334, 0, 0.366], ["Te", "2a", 0.3617, 0, 0.0793], ["Te", "2a", 0.6264, 0, 0.8926], ["S", "2a", 0.894, 0, 0.717]], "relaxed_in": "r²SCAN+rVV10", "starting_structure": "a calculated one from the Open Quantum Materials Database"}, "values": {"largest_longitudinal_e_C_per_m2": null, "largest_longitudinal_d_pC_per_N": null, "largest_shear_d_pC_per_N": null, "size_of_hydrostatic_d_pC_per_N": null, "largest_longitudinal_g_mV_m_per_N": null, "largest_thickness_coupling_k2_percent": null, "largest_shear_thickness_coupling_k2_percent": null, "largest_clamped_film_e31f_C_per_m2": null, "largest_harvesting_figure_GPa": null, "e_C_per_m2": null, "d_pC_per_N": null}, "ground_state": {"method": "r²SCAN+rVV10", "program": "dft", "energy_above_hull_meV_per_atom": 52, "magnetic_order": "none"}, "notes_on_the_results": {"notes": ["No reliable coefficients were found. With the atoms free, the lowest eigenvalue of the elastic constants, which counts a shear's constant twice, is −2.0 GPa, so in this method the structure is mechanically unstable. The lowest eigenvalue belongs to a strain in the proportions ε₄ = 1, ε₆ = −0.1, with x along a and y in the plane of a and b. What the strained cells gave in r²SCAN+rVV10 follows. Those numbers are for a cell that is held in this shape, and don't count as results. Elastic constants, with the atoms free and no field: C₁₁ = 24.3, C₁₂ = 6.6, C₁₃ = 0.6, C₂₂ = 77.0, C₂₃ = −1.3, C₃₃ = 19.7, C₄₄ = −0.8, C₅₅ = 1.4, C₆₆ = 6.3, C₁₅ = −2.1, C₂₅ = 2.0, C₃₅ = 1.1 and C₄₆ = 1.1 GPa. Piezoelectric stress coefficients, with x along a and y in the plane of a and b: e₁₁ = 0.01, e₁₂ = 0.02, e₁₃ = −0.03, e₁₅ = −0.04, e₂₄ = −0.03, e₂₆ = 0.00, e₃₁ = −0.02, e₃₂ = 0.00, e₃₃ = −0.04 and e₃₅ = 0.01 C/m²."]}, "run_times": {"this_property": ["r²SCAN+rVV10 finite-difference Γ-point phonons with their ground state (6 atoms, 120 k-points): 61 s on 16 vCPUs (AMD EPYC).", "r²SCAN DFPT permittivity and Born charges with their ground state (6 atoms, 120 k-points, further k-points of its own for the field's response): 25 s on 16 vCPUs (AMD EPYC).", "r²SCAN+rVV10 single point with Berry-phase polarisation, 9 runs (6 atoms, 448 k-points): 23 to 44 s each on 16 vCPUs (AMD EPYC), summing to 5.3 min.", "Together these used 1.8 vCPU-hours."]}}